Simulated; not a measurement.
{"formula": "TlCr2OsO8", "space_group": "Cmmm", "property": "magnetic ground state among collinear orders", "method": {"name": "r²SCAN+U (U = 1 eV on Cr)", "program": "dft", "known_error": "On oxides and halides with a U in our tests, it told rightly whether a magnet has a net moment or is an antiferromagnet in 158 of 184, missed measured ordered moments by 0.3 μB on average, and gave an order to 10 of 11 that really have none. Its competing phases and elements may have used any of our builds. Put on one zero, their energies agreed within 0.13 meV per atom in nine of ten, but about one magnetic run in fifty ended in another state."}, "notes": ["The moments are spins alone, and a site's is that within a sphere whose radius is about 0.4 of its atom's shortest bond.", "A label such as O2 counts that element's sites, in the structure's order.", "The values with spin–orbit coupling rest on a further run, with no atom moved and the spins started along c. All the others leave it out."], "caution": "Some of these results are doubtful; see the notes after them.", "structure": {"cell": {"a": 6.422, "b": 6.486, "c": 6.376}, "sites": [["Tl", "2a", 0, 0, 0], ["Cr", "4l", 0, 0.5, 0.2543], ["Os", "2d", 0, 0, 0.5], ["O", "4g", 0.3231, 0, 0], ["O", "4h", 0.2964, 0, 0.5], ["O", "8n", 0, 0.2043, 0.2899]], "relaxed_in": "r²SCAN+U (U = 1 eV on Cr)", "starting_structure": "a calculated one from the Alexandria database"}, "values": {"magnetic_order": "antiferromagnetic", "kind_of_order_is_decided_in_this_method": true, "net_moment_μB_per_formula_unit": 0.0, "site_moments_μB": {"Cr": [2.26, -2.26], "Os": [0.28, -0.28], "O2": [0.05, -0.05], "O3": [0.1, -0.1, 0.04, -0.04]}, "with_spin_orbit": {"sizes_of_spin_moments_μB": {"Cr": 2.26, "Os": 0.22}}, "without_it_on_the_same_k_points": {"sizes_of_spin_moments_μB": {"Cr": 2.26, "Os": 0.29}}, "list_of_orders": [{"order": "the ground state's order (spins opposed in none of the Cr–Cr pairs at 3.13 Å, none at 3.25 Å, half of the Cr–Os pairs at 3.57 Å, half at 3.62 Å and half of the Cr–Cr pairs at 4.57 Å)", "energy_meV_per_magnetic_atom": -27}, {"order": "spins opposed in none of the Cr–Cr pairs at 3.13 Å, all at 3.25 Å, half of the Cr–Os pairs at 3.57 Å, half at 3.62 Å and half of the Cr–Cr pairs at 4.57 Å", "energy_meV_per_magnetic_atom": -24}, {"order": "spins opposed in none of the Cr–Cr pairs at 3.13 Å, none at 3.25 Å, none of the Cr–Os pairs at 3.57 Å, all at 3.62 Å and all of the Cr–Cr pairs at 4.57 Å", "energy_meV_per_magnetic_atom": -22}, {"order": "Cr opposed to Os (spins opposed in none of the Cr–Cr pairs at 3.13 Å, none at 3.25 Å, all of the Cr–Os pairs at 3.57 Å, all at 3.62 Å and none of the Cr–Cr pairs at 4.57 Å)", "energy_meV_per_magnetic_atom": -7.0}, {"order": "parallel spins (0.6 μB on Os)", "energy_meV_per_magnetic_atom": 0}]}, "ground_state": {"method": "r²SCAN+U", "program": "dft", "energy_above_hull_meV_per_atom": 110}, "notes_on_the_results": {"notes": ["By their coarse meshes of k-points, the list's energies can be several meV off.", "Spins are parallel out to 3.24 Å, and opposed in half of the Cr–Os pairs at 3.57 Å and in half at 3.60 Å. The spins form (110) layers 2.3 Å apart, two up and two down. The pairs that O bridges at over 140° are Cr–O–Os at 3.60 Å (141°), half opposed.", "This is the lowest state found from 15 collinear starts. The list's distances and energies, per Cr or Os atom, are from rougher runs with fewer k-points, on the structure relaxed from parallel spins. With the two compared states relaxed and with the full k-points, this state lies 31 meV per Cr or Os atom below parallel spins. The list leaves out further states, from −21 up.", "The electrons with a U may settle in several states, and this is the lowest that a search found in this cell.", "The crystal comes out as a metal with its U, which suits insulators: a U favours moments, and an order of charges or orbitals that would open a gap can be missed."]}}